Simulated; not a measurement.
{"formula": "PdAuZn2", "space_group": "P4/mmm", "property": "Bader charges", "method": {"name": "r²SCAN, with Bader's analysis of the density", "program": "our DFT code", "known_error": "In our tests on over 100 crystals, our DFT code's and VASP's mean charges of an element differed by 0.01 e in the median, and by about 0.3 e at most, in perchlorates, where our DFT code's match a calculation with all the electrons."}, "notes": ["A Bader charge is not an oxidation state: in a salt it's usually smaller, and in an alloy it also counts how the atoms share the space.", "Our own script averages the atoms' charges, and gives any maximum of the density on a bond between two like atoms of a non-metal or metalloid to those atoms.", "Electrons between the atoms, as in an electride, count as an atom's unless the density has a maximum there.", "The values leave out spin–orbit coupling."], "caution": "The crystal's structure or ground state is in some doubt; see the notes after the results.", "values": {"mean_charges_e": {"Pd": -0.48, "Au": -0.62, "Zn": 0.55}, "mean_basin_volumes_Å3": {"Pd": 16.9, "Au": 19.7, "Zn": 11.2}}, "structure": {"cell": {"a": 3.121, "c": 6.069}, "sites": [["Pd", "1a", 0, 0, 0], ["Au", "1b", 0, 0, 0.5], ["Zn", "2h", 0.5, 0.5, 0.2363]], "relaxed_in": "r²SCAN", "starting_structure": "a calculated one from the Alexandria database"}, "ground_state": {"method": "r²SCAN", "program": "our DFT code", "energy_above_hull_meV_per_atom": 9, "magnetic_order": "none"}, "notes_on_the_results": {"notes": ["The remaining notes are on the crystal's structure and ground state.", "Learned potentials relaxed some other structures of this formula and put them higher, and DFT didn't calculate them, so one may still be lower."]}, "run_times": {"this_property": ["Our DFT code, r²SCAN single point with Bader charges (4 atoms, 3,584 k-points): 22 s on 4 vCPUs (AMD EPYC)."]}}